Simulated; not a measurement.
{"formula": "Zr2RuPtBi2", "space_group": "I-42d", "property": "effective masses", "method": {"name": "r²SCAN without spin–orbit coupling or phonons, as the bare bands' conductivity masses, averaged over each edge's carriers at 300 K", "program": "The DFT code and BoltzTraP2 26.3.1", "known_error": "We have no test on the edges of a gap that may lie between d levels, whose masses depend strongly on the functional."}, "notes": ["A carrier's mass is the harmonic mean over directions.", "The distance to the next band is the least at one k-point, among the states within 0.1 eV of the edge.", "A density-of-states mass gives the effective density of states at 300 K, and can lie under the conductivity mass where a band isn't parabolic.", "Spin–orbit coupling on its heavy atoms can change the masses markedly."], "caution": "The crystal's structure or ground state is in some doubt; see the notes after the results.", "structure": {"cell": {"a": 6.461, "c": 12.878}, "sites": [["Zr", "8d", 0.2462, 0.25, 0.125], ["Ru", "4a", 0, 0, 0], ["Pt", "4b", 0, 0, 0.5], ["Bi", "8d", 0.7591, 0.25, 0.125]], "relaxed_in": "r²SCAN", "starting_structure": "a calculated one from the Open Quantum Materials Database"}, "values": {"electron_mass_mₑ": 0.27, "electron_masses_by_direction_mₑ": {"in the ab plane": 0.28, "along c": 0.26}, "electron_density_of_states_mass_mₑ": 0.24, "effective_density_of_conduction_states_at_300_K_per_cm3": 2.9e+18, "conduction_bottom_at": "Γ", "distance_to_the_next_conduction_band_eV": 0.42, "hole_mass_mₑ": 0.72, "hole_masses_by_direction_mₑ": {"in the ab plane": 0.69, "along c": 0.78}, "hole_density_of_states_mass_mₑ": 1.8, "effective_density_of_valence_states_at_300_K_per_cm3": 6e+19, "valence_top_at": "Γ", "distance_to_the_next_valence_band_eV": 0.0}, "ground_state": {"method": "r²SCAN", "program": "dft", "energy_above_hull_meV_per_atom": 0, "magnetic_order": "none"}, "notes_on_the_results": {"notes": ["The remaining notes are on the crystal's structure and ground state.", "Spin–orbit coupling narrows the gap in r²SCAN little, if at all. In our tests on such compounds of Pb, Bi or Po, that gap was typically 20 to 30% narrower than HSE06's, which may itself be too wide."]}, "run_times": {"this_property": ["r²SCAN single point with band energies (12 atoms, 5×5×5 k-mesh, bands at 27 k-points): 29 s on 4 vCPUs (AMD EPYC).", "r²SCAN single point with band energies, 5 runs (12 atoms, 5×5×5 k-mesh): from 24 s (bands at 158 k-points) to 38 s (bands at 320 k-points) on 16 vCPUs (AMD EPYC), summing to 2.6 min.", "BoltzTraP2, band interpolation and Boltzmann transport (12 atoms, 6 bands, 661 irreducible k-points): 17 s on 4 vCPUs (AMD EPYC).", "Together these used 44 vCPU-minutes."]}}